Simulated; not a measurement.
{"formula": "Pd12Ag5Au", "space_group": "C2/m", "property": "orbital make-up of the electronic states", "method": {"name": "r²SCAN, with Löwdin's projections of the states", "program": "our DFT code", "known_error": "In our tests on 61 crystals, our DFT code and VASP agreed within 0.05 eV on a centre and 1 point on a share nine times in ten, but another choice of orbitals often changes a share by 10 to 60% of itself, and typically moves a centre by 0.1 eV, or by 0.3 for an early metal's d and 0.7 for a metal's p."}, "notes": ["Our DFT code projects the states on free atoms' orbitals, made orthogonal by Löwdin's method, and our own script averages over energy, so counts and shares are approximate.", "A shell's centre is the mean energy of the middle 80% of its filled states, over all its element's atoms, and its marks are the means around their 10% and 90% points. Its count includes its share of the bonds, so a formally empty shell has one too.", "Energies are from the Fermi level, and states are counted down to −12 eV. A shell may have gaps between its marks, so its centre is a mean and needn't be a level. Weight in a distant band can pull a mark far out, and the centre too.", "Densities of states are of both spins, and are converged to about 5%, except beside narrow peaks and in dips. Those at the Fermi level are averaged over about 0.1 eV, so beside a steep edge they take in its tail.", "The rest of the states lies in shells that aren't named, such as most elements' outer s, or in no orbital, as between the atoms. Most metals' empty p shells aren't projected on, so their neighbours' counts and shares take in part of that weight.", "These states are calculated without spin–orbit coupling, which would split Au 5d."], "structure": {"cell": {"a": 14.477, "b": 8.399, "c": 4.892, "beta": 108.53}, "sites": [["Pd", "4g", 0, 0.3322, 0], ["Pd", "4h", 0, 0.1676, 0.5], ["Pd", "8j", 0.1667, 0.1672, 0.3328], ["Pd", "8j", 0.167, 0.3321, 0.833], ["Ag", "2a", 0, 0, 0], ["Ag", "4i", 0.1665, 0, 0.8329], ["Ag", "4i", 0.3327, 0, 0.6671], ["Au", "2d", 0, 0.5, 0.5]], "relaxed_in": "r²SCAN", "starting_structure": "a calculated one from the Alexandria database"}, "values": {"filled_shells": {"Pd 4d": {"electrons_per_atom": 9.4, "centre_eV": -2.05, "lower_mark_eV": -4.4, "upper_mark_eV": -0.4}, "Ag 4d": {"electrons_per_atom": 9.8, "centre_eV": -4.12, "lower_mark_eV": -5.3, "upper_mark_eV": -1.8}, "Au 5d": {"electrons_per_atom": 9.7, "centre_eV": -3.95, "lower_mark_eV": -5.3, "upper_mark_eV": -1.3}}, "states_at_the_fermi_level_per_eV_per_atom": 0.98, "mean_states_per_eV_per_atom_in_ranges_from_the_fermi_level": {"−1.5 to 0 eV": 1.76, "−0.3 to 0 eV": 1.87, "0 to 0.3 eV": 0.55, "0 to 1.5 eV": 0.31}, "shares_at_the_fermi_level_percent": {"Pd 4d": 85, "Ag 4d": 4, "Au 5d": 2, "the rest": 9}, "states_at_the_fermi_level_per_eV_per_atom_of_its_element": {"Pd 4d": 1.25, "Ag 4d": 0.13, "Au 5d": 0.39}}, "ground_state": {"method": "r²SCAN", "program": "our DFT code", "energy_above_hull_meV_per_atom": 19, "magnetic_order": "none"}, "notes_on_the_results": {"notes": ["Within 1.5 eV of the Fermi level the density of states, per eV and atom and averaged over about 0.1 eV, is highest (2.39) at −0.35 eV. Within 1.5 eV of the Fermi level it is lowest (0.24) at +0.80 eV."]}, "run_times": {"this_property": ["Our DFT code, r²SCAN single point with density of states (18 atoms, 200 k-points, 1,134-point k-mesh for the density of states): 2.8 min on 16 vCPUs (Intel Xeon)."]}}